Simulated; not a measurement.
{"formula": "Y7Ru2Te2", "space_group": "Imm2", "property": "orbital make-up of the electronic states", "method": {"name": "r²SCAN, with Löwdin's projections of the states", "program": "our DFT code", "known_error": "In our tests on 61 crystals, our DFT code and VASP agreed within 0.05 eV on a centre and 1 point on a share nine times in ten, but another choice of orbitals often changes a share by 10 to 60% of itself, and typically moves a centre by 0.1 eV, or by 0.3 for an early metal's d and 0.7 for a metal's p."}, "notes": ["Our DFT code projects the states on free atoms' orbitals, made orthogonal by Löwdin's method, and our own script averages over energy, so counts and shares are approximate.", "A shell's centre is the mean energy of the middle 80% of its filled states, over all its element's atoms, and its marks are the means around their 10% and 90% points. Its count includes its share of the bonds, so a formally empty shell has one too.", "Energies are from the Fermi level, and states are counted down to −12 eV, or −17 for Y 4d, Te 5s and Te 5p. A shell may have gaps between its marks, so its centre is a mean and needn't be a level. Weight in a distant band can pull a mark far out, and the centre too.", "Densities of states are of both spins, and are converged to about 5%, except beside narrow peaks and in dips. Those at the Fermi level are averaged over about 0.1 eV, so beside a steep edge they take in its tail.", "The rest of the states lies in shells that aren't named, such as most elements' outer s, or in no orbital, as between the atoms. Most metals' empty p shells aren't projected on, so their neighbours' counts and shares take in part of that weight.", "The d shell of Y is wide enough to take in part of the neighbours' states, so its weight in the filled states and at the Fermi level can be too high.", "These states are calculated without spin–orbit coupling, which would split Te 5p.", "The remaining notes are on the crystal's structure and ground state.", "r²SCAN can give a metal moments that are too large, or that the real one lacks, and can choose the wrong order."], "structure": {"cell": {"a": 3.98, "b": 15.972, "c": 9.331}, "sites": [["Y", "2a", 0, 0, 0], ["Y", "4d", 0, 0.1334, 0.4117], ["Y", "4d", 0, 0.3155, 0.621], ["Y", "4d", 0, 0.3493, 0.2565], ["Ru", "4d", 0, 0.2407, 0.9274], ["Te", "2a", 0, 0, 0.6627], ["Te", "2b", 0, 0.5, 0.7593]], "relaxed_in": "r²SCAN", "starting_structure": "a calculated one from the Open Quantum Materials Database"}, "values": {"filled_shells": {"Y 4d": {"electrons_per_atom": 2.0, "centre_eV": -1.79, "lower_mark_eV": -4.5, "upper_mark_eV": -0.3}, "Ru 4d": {"electrons_per_atom": 7.5, "centre_eV": -1.84, "lower_mark_eV": -2.4, "upper_mark_eV": -1.1}, "Te 5s": {"electrons_per_atom": 1.6, "centre_eV": -12.28, "lower_mark_eV": -12.6, "upper_mark_eV": -11.1}, "Te 5p": {"electrons_per_atom": 4.5, "centre_eV": -4.0, "lower_mark_eV": -5.1, "upper_mark_eV": -2.1}}, "states_at_the_fermi_level_per_eV_per_atom": 0.52, "mean_states_per_eV_per_atom_in_ranges_from_the_fermi_level": {"−1.5 to 0 eV": 0.62, "−0.3 to 0 eV": 0.69, "0 to 0.3 eV": 0.56, "0 to 1.5 eV": 0.84}, "shares_at_the_fermi_level_percent": {"Y 4d": 69, "Ru 4d": 11, "Te 5p": 3, "the rest": 18}, "states_at_the_fermi_level_per_eV_per_atom_of_its_element": {"Y 4d": 0.56, "Ru 4d": 0.31, "Te 5s": 0.007, "Te 5p": 0.075}}, "ground_state": {"method": "r²SCAN", "program": "our DFT code", "energy_above_hull_meV_per_atom": 2, "magnetic_order": "ferromagnetic"}, "notes_on_the_results": {"notes": ["Within 1.5 eV of the Fermi level the density of states, per eV and atom and averaged over about 0.1 eV, is highest (1.08) at the lower end of that range. Within 1.5 eV of the Fermi level it is lowest (0.43) at +0.10 eV."]}, "run_times": {"this_property": ["Our DFT code, r²SCAN single point with density of states, 2 runs (11 atoms, 17×17×17 k-mesh for the density of states, spin-polarised): 10 min (9×9×9 k-mesh) and 14 min (14×14×14 k-mesh) on 16 vCPUs (AMD EPYC)."]}}